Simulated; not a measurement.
{"formula": "CdGa4As4S", "space_group": "R3m", "property": "point defect", "of": {"defect": "interstitial H"}, "method": {"name": "r²SCAN supercell at one k-point, searched from several starting structures in PBEsol, corrected for its size, and set against HSE06's band edges", "program": "VASP 6.6.1, with our DFT code for the band edges and the permittivity, and pydefect 0.10.1 for the correction", "known_error": "Hydrogen's levels were 0.07 eV from measured ones on average in eight semiconductors; formation energies were 0.5 eV off for Schottky and Frenkel pairs, nearly all in halides, and a like calculation of neutral oxygen vacancies was 0.8 eV off."}, "notes": ["Charges from +1 to −1 were calculated, in a supercell of 70 atoms whose images lie 10.6 Å apart. There, at one mean-value k-point, away from Γ, VASP relaxed twelve defect structures with PBEsol, and then, with r²SCAN, the best at each charge that the defect held. A relaxation stops, often at its first step in the second functional, once it is predicted to gain under 4 meV more in the first or 8 meV in the second, and that gain is counted. One that runs out of steps may have up to 50 meV left. The size correction (after Kumagai and Oba) uses a static permittivity of 12.7 to 13.0 by axis.", "H₂ is taken as no richer than at 1000 K and 1 bar, and all else is at 0 K. Steam and hydrogen's other gaseous compounds are counted only as solids at 0 K, so in a crystal that hydrogen reduces easily the true formation energy is higher.", "Only its likeliest places were calculated, so a lower one may have been missed. Only the nearest neighbours are listed, so longer bonds may be left out."], "structure": {"cell": {"a": 4.02, "c": 49.762}, "sites": [["Cd", "3a", 0, 0, 0], ["Ga", "3a", 0, 0, 0.1997], ["Ga", "3a", 0, 0, 0.4016], ["Ga", "3a", 0, 0, 0.5984], ["Ga", "3a", 0, 0, 0.8006], ["As", "3a", 0, 0, 0.0521], ["As", "3a", 0, 0, 0.2492], ["As", "3a", 0, 0, 0.4512], ["As", "3a", 0, 0, 0.8502], ["S", "3a", 0, 0, 0.6447]], "relaxed_in": "r²SCAN", "starting_structure": "a calculated one from the Materials Project"}, "values": {"host_band_gap_eV": 1.24, "stable_charges": [1, -1], "transition_levels": [{"charges": "+1/-1", "above_valence_band_eV": 0.9, "below_conduction_band_eV": 0.34}], "formation_energy_with_fermi_level_at_valence_band_top_eV": {"+1": 1.18, "-1": 2.97}, "formation_energy_with_fermi_level_in_mid_gap_eV": 1.79, "growth_for_these_energies": {"favours_the_defect": "most", "chemical_potentials_from_elements_at_0_K_eV": {"H": -0.71}, "in_equilibrium_with": ["H₂ gas at 1000 K and 1 bar"]}}, "ground_state": {"method": "r²SCAN", "program": "our DFT code", "energy_above_hull_meV_per_atom": 7, "magnetic_order": "none"}, "notes_on_the_results": {"notes": ["Aligned by the mean electrostatic potential, HSE06's valence-band top lies 0.17 eV below r²SCAN's, and its conduction-band bottom 0.22 eV above r²SCAN's, whose gap is 0.85 eV with the supercell's settings. Unless it is said below, a deep level stays put while those edges move, so its depth changes by that edge's shift.", "The level (+1/−1) takes more than one electron at once (negative U), and there the charge 0 lies 0.33 eV higher by a hydrogen-like estimate.", "At a charge of +1, it has 1 As at 1.51 Å. At a charge of −1, it has 1 Ga at 1.64 Å.", "The remaining notes are on the crystal's structure and ground state.", "At its size, the gap in r²SCAN is typically 20 to 40% too narrow, by our tests, and can be under half the real one."]}, "run_times": {"this_property": ["Our DFT code, r²SCAN single point (10 atoms, 49 k-points): 11 s on 4 vCPUs (AMD EPYC).", "Our DFT code, HSE06 single point (10 atoms, 100 k-points): 47 min on 16 vCPUs (AMD EPYC).", "Our DFT code, r²SCAN single point with band energies (10 atoms, 100 k-points, bands at 4 k-points): 13 s on 4 vCPUs (AMD EPYC).", "Our DFT code, r²SCAN DFPT Γ-point phonons, permittivity and Born charges with their ground state (10 atoms, 121 k-points, 484-point k-mesh for the density and further k-points of its own for the field's response): 3.7 min on 16 vCPUs (AMD EPYC).", "pydefect, finite-size charge corrections, 16 runs: 2 to 3 s each on 4 vCPUs, summing to 36 s.", "Its runs, timed or not, include those on the perfect crystal, and any on an element, but not those behind its hull of competing phases."]}}